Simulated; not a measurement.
{"material": "amorphous SiO₂/largely crystalline HfO₂ with an oxide layer of 75% Po and 25% Ga", "family": "dipole layers between amorphous silica and largely crystalline hafnia", "design": {"dopant": "Po", "codopant": "Ga", "share": 25}, "added_cations_1e14_per_cm2": {"Ga": 1.81, "Po": 5.44}, "method": "Learned potentials made this structure. NEP89 quenched the two films, and PET-MAD relaxed them, and then, with every mass set to 25 u, melted the middle of the stack at 5000 K, held it at 3200 K for 4.5 ps, cooled it to 1400 K in 9 ps and then to 100 K, and relaxed it. r²SCAN at 500 eV (PAW, Γ point, dipole correction) then relaxed it for up to 12 steps, towards 0.12 eV/Å. Atoms tagged 0 stayed where the potentials put them, and those tagged 2 moved as one body. The undoped stacks' and crystalline oxides' values were calculated beforehand in the DFT code, with the same PAW files. A threshold shift is the vacuum step of a blank, which is the same stack with a layer of HfO₂, less this stack's.", "check_against_measurements": "This method missed its check: for six elements, differences between mean shifts were 0.32 V off, where 0.25 was allowed and predicting no change gives 0.44. That supports a large change's direction, and not its size. The other quantities are unchecked. No measured shift was compared for Ga. No measured shift was compared for Po.", "limits": "There is no silicon channel, gate metal or fixed charge, and the layer was put at the interface by hand. The potentials have no explicit long-range electrostatics. PET-MAD's energies favour large dipoles more than r²SCAN's do, so it probably exaggerates differences between layers. The slab's free faces can set its gap. The melt's height is fixed by an assumed volume for each oxide, which the added thickness mostly repeats.", "note": "This is one small glass. Its step scatters from glass to glass by 0.6 to 1.2 V, depending on the layer, so only the mean of many is a prediction. A state's shares are as the DFT code divides it among the atoms, and another division would give other shares.", "zero_of_the_shifts": "The blank only adds HfO₂ to HfO₂, which should shift nothing, yet its vacuum step lies 0.26 ± 0.05 V from that of the stack with no layer, for an unknown cause. So the zero of these shifts is unsure by about that much, and those from the blank were mostly more negative than the measured ones.", "threshold_shift_of_all_cells_V": {"mean": -0.705, "standard_error": 0.066, "cells": 123, "mean_from_the_stack_with_no_layer": -0.446}, "r2SCAN": {"vacuum_step_hafnia_less_silica_eV": -1.593, "slab_gap_eV": 3.638, "highest_filled_state_shares": {"Si": 0.01, "O": 0.91, "Hf": 0.02, "Po": 0.07, "Ga": 0.0}, "lowest_empty_state_shares": {"Si": 0.03, "O": 0.48, "Hf": 0.04, "Po": 0.42, "Ga": 0.03}, "threshold_shift_V": -0.1, "largest_force_left_eV_per_angstrom": 0.096, "dopants": {"Ga": {"effective_coordination_number": 3.86, "oxygen_bond_angstrom": 1.838, "share_of_its_oxygens_on_Si": 0.38, "share_of_its_oxygens_on_Hf": 0.5}, "Po": {"effective_coordination_number": 4.24, "oxygen_bond_angstrom": 2.131, "share_of_its_oxygens_on_Si": 0.62, "share_of_its_oxygens_on_Hf": 0.35}}, "Si_O_Si_bridges": 38, "oxygens_on_one_Si": 20, "O_O_bonds": 0}, "structure_from_the_learned_potentials": {"cell_angstrom": [10.5, 10.5, 29.0], "elements": "Si O O O O O Si O O O O O Si Si O Si O O O Si O O O Si O Si Si Si O O Si Si O Si Si Si O O O Si Si O Si O O Si O O O O O Si O Si O O O O Si O Si O Si O O O O O O O O O O O O O O O Hf Hf O O O O O Hf Hf Hf Hf O O O O O O O Hf O Hf Hf O Hf O Hf Hf O O O O O Hf O O O O O O Hf O O O Hf O O Hf Hf O Hf O O Hf O Hf Hf O Hf O O O O O O Hf Hf O O O Po Po O O O Po O O O Po O O O Po O Ga Ga O Po O", "tags": "11011111001111111000010010000111011000100000100000101010101000101110011111122212122121211121221121222221222111211212211212111112221221221112221111111111111111111111111", "positions_angstrom": [[10.034, 1.245, 11.568], [1.273, 5.051, 12.738], [5.498, 1.942, 7.611], [7.994, 8.974, 16.348], [10.261, 10.151, 11.629], [3.602, 7.893, 9.78], [2.494, 6.85, 9.248], [9.04, 0.161, 18.385], [8.62, 5.064, 6.512], [3.021, 6.167, 7.818], [3.64, 8.364, 13.639], [10.065, 5.052, 10.706], [4.958, 8.445, 10.472], [9.163, 8.874, 15.245], [4.214, 5.818, 13.944], [0.738, 5.875, 11.472], [2.679, 3.341, 14.04], [2.45, 4.68, 5.609], [6.457, 4.384, 7.84], [3.416, 8.642, 6.072], [3.221, 0.674, 7.251], [8.202, 5.806, 9.081], [1.993, 8.897, 6.868], [6.089, 3.212, 6.789], [0.071, 4.944, 16.062], [8.752, 9.887, 7.134], [2.376, 6.126, 6.303], [6.188, 8.374, 7.623], [5.011, 3.895, 5.786], [3.981, 1.595, 9.723], [4.102, 4.164, 13.845], [4.624, 1.071, 11.173], [9.232, 0.253, 5.834], [8.447, 5.282, 10.617], [0.049, 3.6, 16.925], [0.744, 7.982, 7.395], [3.233, 3.182, 7.604], [9.786, 8.64, 7.306], [1.092, 7.633, 8.923], [7.53, 5.58, 7.627], [8.826, 3.444, 6.413], [0.48, 1.343, 7.452], [0.002, 1.269, 5.892], [3.533, 9.895, 5.042], [2.048, 5.858, 10.436], [3.462, 3.5, 6.005], [7.404, 2.807, 5.941], [4.726, 8.61, 7.006], [8.807, 0.345, 8.453], [3.287, 2.171, 5.098], [8.563, 8.771, 13.71], [3.953, 1.818, 8.153], [6.004, 1.849, 11.526], [2.821, 0.724, 5.645], [4.316, 3.934, 12.274], [9.991, 2.781, 5.485], [5.987, 7.475, 14.46], [9.069, 2.975, 7.955], [7.31, 2.729, 12.006], [6.768, 6.92, 7.205], [9.789, 1.638, 8.512], [0.836, 6.633, 6.465], [4.793, 7.281, 13.325], [7.237, 9.408, 6.96], [6.084, 8.422, 9.265], [10.33, 1.804, 10.024], [8.512, 1.629, 11.943], [3.229, 7.18, 5.391], [1.272, 0.677, 5.131], [8.088, 6.455, 11.668], [4.902, 9.971, 10.993], [7.634, 3.909, 10.913], [1.315, 7.191, 17.648], [8.942, 7.128, 18.369], [8.967, 2.028, 20.199], [10.118, 5.364, 23.909], [2.061, 5.37, 23.948], [7.629, 3.622, 22.14], [2.498, 1.827, 18.659], [0.913, 0.114, 23.529], [6.306, 5.508, 19.935], [10.156, 3.614, 21.951], [2.062, 8.863, 23.948], [4.755, 0.461, 14.843], [4.863, 5.376, 23.89], [10.446, 0.059, 19.804], [3.494, 8.869, 22.413], [10.347, 3.629, 19.882], [2.632, 5.326, 18.531], [6.348, 8.847, 19.877], [4.864, 1.875, 23.891], [2.212, 9.626, 16.01], [10.155, 7.116, 21.952], [4.904, 7.121, 21.931], [3.765, 8.957, 20.208], [2.871, 5.376, 16.529], [8.746, 5.372, 22.436], [6.699, 3.628, 18.45], [8.746, 1.872, 22.436], [0.914, 7.116, 23.53], [7.631, 7.124, 22.14], [6.154, 0.124, 23.523], [4.863, 8.873, 23.887], [2.588, 8.944, 18.238], [0.915, 3.615, 23.53], [2.375, 0.116, 22.13], [4.903, 3.619, 21.935], [6.422, 7.118, 17.968], [9.25, 3.676, 17.994], [3.809, 3.571, 18.427], [6.156, 3.623, 23.523], [10.092, 10.212, 15.323], [7.139, 2.169, 16.307], [7.303, 5.374, 23.953], [3.762, 1.816, 20.305], [2.378, 3.619, 22.133], [10.118, 8.872, 23.908], [7.817, 8.974, 18.333], [6.498, 0.182, 18.132], [2.065, 1.865, 23.948], [6.291, 1.811, 20.029], [6.156, 7.123, 23.52], [8.979, 5.255, 20.222], [1.017, 5.437, 19.822], [5.151, 7.189, 19.864], [7.705, 5.418, 18.398], [1.096, 8.712, 19.747], [3.495, 1.868, 22.416], [7.306, 1.875, 23.958], [7.627, 0.125, 22.141], [5.228, 3.64, 19.874], [7.303, 8.875, 23.954], [3.494, 5.371, 22.416], [5.179, 0.085, 19.805], [2.375, 7.119, 22.128], [8.745, 8.874, 22.434], [9.072, 8.885, 20.267], [1.007, 1.92, 20.081], [3.797, 5.305, 20.324], [4.902, 0.122, 21.934], [10.123, 1.866, 23.904], [10.154, 0.112, 21.949], [10.337, 7.141, 19.791], [7.68, 1.816, 18.461], [5.259, 7.467, 11.772], [1.343, 0.156, 18.316], [10.444, 2.222, 16.128], [1.253, 0.894, 15.154], [5.295, 6.578, 16.227], [0.571, 1.958, 12.623], [1.212, 3.563, 18.11], [7.28, 3.407, 13.47], [2.28, 3.139, 11.993], [7.248, 5.209, 16.288], [3.852, 0.201, 18.256], [4.398, 8.44, 16.59], [8.998, 8.423, 11.779], [5.073, 3.552, 15.074], [2.66, 1.86, 16.513], [0.274, 7.397, 11.905], [4.906, 1.738, 16.344], [9.968, 7.507, 15.511], [7.079, 3.688, 15.227], [3.848, 9.381, 15.11], [3.404, 1.303, 12.202], [1.288, 6.545, 15.635], [3.687, 7.071, 18.53]]}, "structure_after_r2SCAN": {"cell_angstrom": [10.5, 10.5, 29.0], "elements": "Si O O O O O Si O O O O O Si Si O Si O O O Si O O O Si O Si Si Si O O Si Si O Si Si Si O O O Si Si O Si O O Si O O O O O Si O Si O O O O Si O Si O Si O O O O O O O O O O O O O O O Hf Hf O O O O O Hf Hf Hf Hf O O O O O O O Hf O Hf Hf O Hf O Hf Hf O O O O O Hf O O O O O O Hf O O O Hf O O Hf Hf O Hf O O Hf O Hf Hf O Hf O O O O O O Hf Hf O O O Po Po O O O Po O O O Po O O O Po O Ga Ga O Po O", "tags": "11011111001111111000010010000111011000100000100000101010101000101110011111122212122121211121221121222221222111211212211212111112221221221112221111111111111111111111111", "positions_angstrom": [[10.009, 1.061, 11.454], [1.256, 4.968, 12.631], [5.498, 1.942, 7.611], [8.103, 8.798, 15.906], [10.25, 9.983, 11.418], [3.572, 7.917, 9.725], [2.49, 6.841, 9.221], [9.176, 0.018, 17.881], [8.62, 5.064, 6.512], [3.021, 6.167, 7.818], [3.524, 8.014, 13.287], [10.118, 4.907, 10.564], [4.946, 8.435, 10.385], [9.187, 8.756, 14.727], [4.424, 5.585, 13.585], [0.752, 5.776, 11.344], [2.692, 3.26, 13.813], [2.45, 4.68, 5.609], [6.457, 4.384, 7.84], [3.416, 8.642, 6.072], [3.221, 0.674, 7.251], [8.233, 5.819, 9.057], [1.993, 8.897, 6.868], [6.089, 3.212, 6.789], [0.19, 4.82, 15.569], [8.752, 9.887, 7.134], [2.376, 6.126, 6.303], [6.188, 8.374, 7.623], [5.011, 3.895, 5.786], [3.933, 1.575, 9.717], [4.162, 3.961, 13.51], [4.562, 1.014, 11.146], [9.232, 0.253, 5.834], [8.489, 5.132, 10.521], [0.159, 3.477, 16.431], [0.744, 7.982, 7.395], [3.233, 3.182, 7.604], [9.786, 8.64, 7.306], [1.075, 7.612, 8.925], [7.53, 5.58, 7.627], [8.826, 3.444, 6.413], [0.48, 1.343, 7.452], [0.002, 1.269, 5.892], [3.533, 9.895, 5.042], [2.092, 5.78, 10.363], [3.462, 3.5, 6.005], [7.404, 2.807, 5.941], [4.726, 8.61, 7.006], [8.807, 0.345, 8.453], [3.287, 2.171, 5.098], [8.422, 8.648, 13.263], [3.953, 1.818, 8.153], [5.962, 1.764, 11.468], [2.821, 0.724, 5.645], [4.206, 3.759, 11.906], [9.991, 2.781, 5.485], [5.947, 7.454, 14.176], [9.069, 2.975, 7.955], [7.342, 2.584, 11.793], [6.768, 6.92, 7.205], [9.789, 1.638, 8.512], [0.836, 6.633, 6.465], [4.836, 7.092, 13.031], [7.237, 9.408, 6.96], [6.11, 8.475, 9.242], [10.388, 1.774, 10.003], [8.463, 1.408, 11.739], [3.229, 7.18, 5.391], [1.272, 0.677, 5.131], [8.152, 6.255, 11.626], [4.848, 9.918, 10.99], [7.694, 3.722, 10.661], [1.408, 7.054, 17.128], [9.069, 6.979, 17.867], [9.092, 1.89, 19.695], [10.232, 5.229, 23.396], [2.175, 5.235, 23.435], [7.743, 3.487, 21.627], [2.617, 1.69, 18.144], [1.027, -0.021, 23.016], [6.401, 5.378, 19.462], [10.269, 3.479, 21.439], [2.176, 8.728, 23.435], [4.844, 0.16, 14.386], [4.976, 5.241, 23.377], [10.569, -0.08, 19.302], [3.607, 8.734, 21.901], [10.459, 3.488, 19.382], [2.76, 5.159, 18.026], [6.471, 8.722, 19.449], [4.978, 1.74, 23.379], [2.18, 9.435, 15.524], [10.269, 6.981, 21.439], [5.018, 6.986, 21.418], [3.876, 8.831, 19.683], [3.093, 5.353, 16.015], [8.86, 5.237, 21.923], [6.859, 3.489, 18.02], [8.859, 1.737, 21.923], [1.027, 6.982, 23.018], [7.745, 6.989, 21.628], [6.268, -0.011, 23.011], [4.976, 8.738, 23.375], [2.676, 8.783, 17.691], [1.028, 3.48, 23.018], [2.489, -0.019, 21.617], [5.017, 3.484, 21.422], [6.512, 7.032, 17.54], [9.384, 3.566, 17.503], [3.968, 3.422, 17.884], [6.269, 3.488, 23.01], [10.053, 10.14, 14.694], [7.275, 1.992, 15.919], [7.416, 5.238, 23.44], [3.872, 1.678, 19.782], [2.491, 3.484, 21.62], [10.232, 8.737, 23.395], [7.936, 8.822, 17.882], [6.614, 0.003, 17.642], [2.178, 1.73, 23.435], [6.4, 1.651, 19.525], [6.269, 6.988, 23.007], [9.098, 5.123, 19.727], [1.131, 5.29, 19.288], [5.269, 7.074, 19.382], [7.804, 5.3, 17.944], [1.199, 8.569, 19.243], [3.608, 1.733, 21.903], [7.419, 1.74, 23.445], [7.741, -0.01, 21.629], [5.351, 3.49, 19.375], [7.416, 8.74, 23.441], [3.607, 5.236, 21.903], [5.295, -0.065, 19.309], [2.488, 6.984, 21.616], [8.859, 8.739, 21.922], [9.189, 8.746, 19.753], [1.127, 1.8, 19.557], [3.89, 5.13, 19.805], [5.016, -0.013, 21.422], [10.236, 1.73, 23.392], [10.267, -0.023, 21.436], [10.461, 6.996, 19.286], [7.797, 1.652, 17.964], [5.371, 7.352, 11.53], [1.476, 0.016, 17.824], [10.544, 2.081, 15.666], [1.254, 0.732, 14.668], [5.288, 6.452, 15.886], [0.51, 1.781, 12.548], [1.358, 3.43, 17.568], [7.43, 3.366, 13.183], [2.185, 3.036, 11.825], [7.278, 5.076, 15.9], [4.001, 0.08, 17.71], [4.321, 8.284, 16.181], [9.013, 8.222, 11.426], [5.159, 3.297, 14.648], [2.835, 1.669, 16.022], [0.287, 7.292, 11.727], [4.96, 1.42, 15.903], [10.112, 7.444, 14.853], [7.134, 3.528, 14.932], [3.816, 9.176, 14.651], [3.292, 1.204, 12.132], [1.36, 6.424, 15.112], [3.797, 6.9, 18.065]]}, "run_times": ["melt and quench of 2 cells with the learned potential PET-MAD, 64 runs (167 atoms): 2,151 to 11,276 s each on 4 vCPUs (AMD EPYC, Intel Xeon).", "r²SCAN relaxation, 127 runs (167 atoms): 520 to 3,984 s each on 16 vCPUs (AMD EPYC, Intel Xeon).", "HSE06 single point, 4 runs (167 atoms): 663 to 1,108 s each on 16 vCPUs (AMD EPYC, Intel Xeon)."]}